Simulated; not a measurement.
{"formula": "Na2Np2O7", "space_group": "P2_1/c", "property": "orbital make-up of the electronic states", "method": {"name": "r²SCAN+U (U = 1 eV on Np), with Löwdin's projections of the states", "program": "dft", "known_error": "We haven't tested it with a U on an f shell, and without a U another choice of orbitals often changes a share by 10 to 60% of itself, and typically moves a centre by 0.1 eV, or by 0.3 for an early metal's d and 0.7 for a metal's p."}, "notes": ["The DFT code projects the states on free atoms' orbitals, made orthogonal by Löwdin's method, and our own script averages over energy, so counts and shares are approximate.", "A shell's centre is the mean energy of the middle 80% of its filled states, over all its element's atoms, and its marks are the means around their 10% and 90% points. Its count includes its share of the bonds, so a formally empty shell has one too.", "What a shell has below the lowest energy that is counted, as in the 2s bands of N, O and F, is left out, so its count can be short.", "Energies are from the valence-band top, and states are counted down to −12 eV. A shell may have gaps between its marks, so its centre is a mean and needn't be a level. Weight in a distant band can pull a mark far out, and the centre too.", "The U lowers the filled states of the shell that it acts on and raises the empty ones, so these figures depend on its size.", "In reality the 5f states of Np are much changed by spin–orbit coupling and by correlation, which are left out, so their figures are only a rough guide.", "The shares of the highest filled and the lowest empty state are means over any states that are degenerate with them. Those within 0.3 eV can differ, since a flatter band nearby can outweigh that state.", "The rest of the states lies in shells that aren't named, such as most elements' outer s, or in no orbital, as between the atoms. Most metals' empty p shells aren't projected on, so their neighbours' counts and shares take in part of that weight.", "The d shell of Np is wide enough to take in part of the neighbours' states, so its weight in the filled states can be too high.", "The remaining notes are on the crystal's structure and ground state.", "The ground state's moments on neptunium are the spins alone, without the orbital moments that spin–orbit coupling brings. The real moments on neptunium, and their order, may be quite different, or they may vanish.", "With spin–orbit coupling a gap in r²SCAN+U is usually too narrow, so it needn't be nearer the real one than the gap without.", "r²SCAN+U can choose the wrong magnetic order, or give one to a crystal that really has none."], "caution": "The crystal's structure or ground state is in some doubt; see the notes after the results.", "structure": {"cell": {"a": 6.293, "b": 7.844, "c": 6.906, "beta": 111.86}, "sites": [["Na", "4e", 0.497, 0.1203, 0.7628], ["Np", "4e", 0.0035, 0.1227, 0.2759], ["O", "2a", 0, 0, 0], ["O", "4e", 0.0268, 0.1385, 0.615], ["O", "4e", 0.3116, 0.6364, 0.3287], ["O", "4e", 0.3159, 0.1138, 0.3806]], "relaxed_in": "r²SCAN+U (U = 1 eV on Np)", "starting_structure": "a guess, made by putting other elements into another crystal's structure, and relaxing or resizing it with learned potentials"}, "values": {"filled_shells": {"Np 6d": {"electrons_per_atom": 1.7, "centre_eV": -3.48, "lower_mark_eV": -4.3, "upper_mark_eV": -2.3}, "Np 5f": {"electrons_per_atom": 3.6, "centre_eV": -1.53, "lower_mark_eV": -3.1, "upper_mark_eV": -0.1}, "O 2p": {"electrons_per_atom": 4.5, "centre_eV": -2.46, "lower_mark_eV": -4.0, "upper_mark_eV": -0.8}}, "shares_within_0.3_eV_of_the_valence_band_top_percent": {"Np 5f": 63, "O 2p": 34, "the rest": 3}, "shares_within_0.3_eV_of_the_conduction_band_bottom_percent": {"Np 5f": 92, "O 2p": 5, "Np 6d": 1, "the rest": 1}, "shares_of_the_highest_filled_state_percent": {"O 2p": 47, "Np 5f": 46, "the rest": 7}, "shares_of_the_lowest_empty_state_percent": {"Np 5f": 95, "O 2p": 2, "Np 6d": 1, "the rest": 1}}, "ground_state": {"method": "r²SCAN+U", "program": "dft", "energy_above_hull_meV_per_atom": 5, "magnetic_order": "antiferromagnetic"}, "notes_on_the_results": {"notes": ["The remaining notes are on the crystal's structure and ground state.", "The crystal lies 5 meV per atom above another structure of this formula, one built by analogy with a form of Na₂U₂O₇, in space group C2/m.", "The electrons with a U may settle in several states, and this is the lowest that a search found in this cell."]}, "run_times": {"this_property": ["r²SCAN+U single point with density of states (22 atoms, 80 k-points, 630-point k-mesh for the density of states, spin-polarised): 2.4 min on 16 vCPUs (AMD EPYC)."]}}